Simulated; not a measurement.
{"formula": "La2Ag3AuAl4", "space_group": "P-4m2", "property": "orbital make-up of the electronic states", "method": {"name": "r²SCAN, with Löwdin's projections of the states", "program": "our DFT code", "known_error": "In our tests on 61 crystals, our DFT code and VASP agreed within 0.05 eV on a centre and 1 point on a share nine times in ten, but another choice of orbitals often changes a share by 10 to 60% of itself, and typically moves a centre by 0.1 eV, or by 0.3 for an early metal's d and 0.7 for a metal's p."}, "notes": ["Our DFT code projects the states on free atoms' orbitals, made orthogonal by Löwdin's method, and our own script averages over energy, so counts and shares are approximate.", "A shell's centre is the mean energy of the middle 80% of its filled states, over all its element's atoms, and its marks are the means around their 10% and 90% points. Its count includes its share of the bonds, so a formally empty shell has one too.", "Energies are from the Fermi level, and states are counted down to −12 eV, or −17 for La 5d and Al 3p. A shell may have gaps between its marks, so its centre is a mean and needn't be a level. Weight in a distant band can pull a mark far out, and the centre too.", "Densities of states are of both spins, and are converged to about 5%, except beside narrow peaks and in dips. Those at the Fermi level are averaged over about 0.1 eV, so beside a steep edge they take in its tail.", "The rest of the states lies in shells that aren't named, such as most elements' outer s, or in no orbital, as between the atoms. Most metals' empty p shells aren't projected on, so their neighbours' counts and shares take in part of that weight.", "The d shell of La is wide enough to take in part of the neighbours' states, so its weight in the filled states and at the Fermi level can be too high.", "The f shell of La is empty in the free atom, so its count is mixed in from other states, and its weight in the filled states and at the Fermi level depends much on the projection.", "These states are calculated without spin–orbit coupling, which would split Au 5d."], "structure": {"cell": {"a": 4.449, "c": 10.713}, "sites": [["La", "2g", 0, 0.5, 0.2491], ["Ag", "1a", 0, 0, 0], ["Ag", "2g", 0, 0.5, 0.6307], ["Au", "1b", 0.5, 0.5, 0], ["Al", "1c", 0.5, 0.5, 0.5], ["Al", "1d", 0, 0, 0.5], ["Al", "2g", 0, 0.5, 0.8715]], "relaxed_in": "r²SCAN", "starting_structure": "a calculated one from the Alexandria database"}, "values": {"filled_shells": {"La 5d": {"electrons_per_atom": 2.2, "centre_eV": -1.98, "lower_mark_eV": -6.1, "upper_mark_eV": -0.2}, "La 4f": {"electrons_per_atom": 0.1, "centre_eV": -1.66, "lower_mark_eV": -5.5, "upper_mark_eV": -0.2}, "Ag 4d": {"electrons_per_atom": 9.7, "centre_eV": -5.53, "lower_mark_eV": -6.3, "upper_mark_eV": -4.5}, "Au 5d": {"electrons_per_atom": 9.6, "centre_eV": -5.1, "lower_mark_eV": -6.3, "upper_mark_eV": -3.9}, "Al 3p": {"electrons_per_atom": 2.4, "centre_eV": -2.49, "lower_mark_eV": -6.2, "upper_mark_eV": -0.3}}, "states_at_the_fermi_level_per_eV_per_atom": 0.6, "mean_states_per_eV_per_atom_in_ranges_from_the_fermi_level": {"−1.5 to 0 eV": 0.57, "−0.3 to 0 eV": 0.59, "0 to 0.3 eV": 0.49, "0 to 1.5 eV": 0.38}, "shares_at_the_fermi_level_percent": {"La 5d": 42, "Al 3p": 38, "Ag 4d": 4, "La 4f": 3, "Au 5d": 2, "the rest": 11}, "states_at_the_fermi_level_per_eV_per_atom_of_its_element": {"La 5d": 1.25, "La 4f": 0.088, "Ag 4d": 0.085, "Au 5d": 0.13, "Al 3p": 0.57}}, "ground_state": {"method": "r²SCAN", "program": "our DFT code", "energy_above_hull_meV_per_atom": 44, "magnetic_order": "none"}, "notes_on_the_results": {"notes": ["Within 1.5 eV of the Fermi level the density of states, per eV and atom and averaged over about 0.1 eV, is highest (0.72) at −0.50 eV. It stays above half of that from −1.48 to +0.83 eV. Within 1.5 eV of the Fermi level it is lowest (0.30) at the upper end of that range."]}, "run_times": {"this_property": ["Our DFT code, r²SCAN single point with density of states (10 atoms, 256 k-points, 1,350-point k-mesh for the density of states): 33 s on 16 vCPUs (AMD EPYC)."]}}